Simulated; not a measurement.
{"formula": "LiNpTiS4", "space_group": "Imma", "property": "relaxed structure and formation energy", "method": {"name": "r²SCAN", "program": "dft", "known_error": "On compounds of Pa to Cm in our tests, with or without rVV10, it missed over 50 measured formation enthalpies by 0.07 to 0.08 eV per atom and 147 volumes by 2.2% on average."}, "notes": ["A learned potential took the relaxation's first steps, and DFT finished it. No distortion of lower symmetry was looked for, except any that an order of spins or orbitals brings, so the crystal may be unstable against one.", "The values with spin–orbit coupling rest on a further run, with no atom moved and the spins started along c. All the others leave it out. With Pa to Cm we haven't tested the coupling's effect on the formation energy against measurement, and it can differ much between functionals and between programs.", "The hull is built from a list of measured and predicted phases of these elements, in the same method. Most of those were relaxed by a learned potential and then loosely by DFT, which in a few left the potential's cell as it was.", "In our tests the cohesive energies of 22 transition metals missed by 0.4 eV per atom on average, and a compound carries its elements' errors in proportion.", "In our tests the cohesive energies of Th to Cm missed by up to 1 eV per atom.", "The states at the Fermi level are averaged over about 0.1 eV.", "A label such as S1 counts that element's sites, in the structure's order.", "The formation energy is relative to bcc Li, α-Np, ω-Ti (lower in r²SCAN than its usual form) and orthorhombic S₈.", "Our list of phases has no other structure of this formula, so none was compared.", "A partly filled 5f shell has several states in r²SCAN, and a calculation can end in one that is up to 0.1 eV per atom above the lowest, with another gap and another ranking of the magnetic orders.", "The moments on neptunium are the spins alone, without the orbital moment, which opposes the spin and is usually as large or larger. The real moments on neptunium, and their order, may be quite different, or they may vanish.", "Neptunium has no stable isotope, so this crystal is radioactive.", "Without a U, r²SCAN can turn an insulating sulfide or selenide with moments into a metal, as r²SCAN did GaV₄S₈ in our tests, though most such metals had no gap in HSE06 either.", "r²SCAN can give a metal moments that are too large, or that the real one lacks, and can choose the wrong order."], "caution": "Some of these results are doubtful; see the notes after them.", "values": {"formation_energy_eV_per_atom": -1.727, "energy_above_hull_meV_per_atom": 52, "cohesive_energy_eV_per_atom": 4.93, "band_gap_eV": 0.0, "states_at_fermi_level_per_eV_per_atom": 0.26, "unenhanced_sommerfeld_coefficient_mJ_per_K2_per_mol_of_atoms": 0.61, "density_g_per_cm3": 4.5, "volume_Å3_per_atom": 22.13, "magnetic_order": "ferromagnetic", "kind_of_order_is_decided_in_this_method": true, "net_moment_μB_per_formula_unit": 4.0, "formation_energy_with_spin_orbit_eV_per_atom": -1.712, "band_gap_with_spin_orbit_eV": 0.0, "states_at_fermi_level_with_spin_orbit_per_eV_per_atom": 0.34, "dimensions_of_bonding": 3, "is_polar": false, "nearest_neighbours_Å": {"Li–S": 2.42, "Ti–S": 2.46, "Np–S": 2.72}, "neighbours": {"Li": "4 S (2 at 2.42 and 2 at 2.59 Å) [LiS₄, with angles of 94, 109 and 124°]", "Np": "6 S (4 at 2.72 and 2 at 2.74 Å) [NpS₆ octahedron, angles 81 to 99°]", "Ti": "6 S (2 at 2.46 and 4 at 2.49 Å) [TiS₆ octahedron]", "S1": "2 Ti at 2.49 Å, 1 Li at 2.59 Å and 1 Np at 2.74 Å", "S2": "1 Li at 2.42 Å, 1 Ti at 2.46 Å and 2 Np at 2.72 Å"}, "shortest_distances_of_other_pairs_Å": {"Ti–Ti": 3.61, "Np–Ti": 3.8}, "lowest_mixture_of_other_formulas": [{"formula": "Np3S5", "space_group": "Pnma", "share_of_atoms": 0.381, "formation_energy_eV_per_atom": -2.105, "structure_is_from": "the Materials Project"}, {"formula": "LiTi2S4", "space_group": "C2/m", "share_of_atoms": 0.333, "formation_energy_eV_per_atom": -1.603, "structure_is_from": "the Materials Project"}, {"formula": "Li2TiS3", "space_group": "C2/m", "share_of_atoms": 0.286, "formation_energy_eV_per_atom": -1.552, "structure_is_from": "Alexandria"}], "energy_above_that_mixture_meV_per_atom": 52}, "structure": {"cell": {"a": 7.211, "b": 8.009, "c": 10.732}, "sites": [["Li", "4e", 0, 0.25, 0.6328], ["Np", "4a", 0, 0, 0], ["Ti", "4c", 0.25, 0.25, 0.25], ["S", "8h", 0, 0.0358, 0.2537], ["S", "8i", 0.2538, 0.25, 0.0207]], "relaxed_in": "r²SCAN", "before_relaxation": {"source": "a calculated one from the Alexandria database", "space_group": "Imma", "cell": {"a": 7.217, "b": 7.979, "c": 10.518}, "sites": [["Li", "4e", 0, 0.25, 0.64], ["Np", "4a", 0, 0, 0], ["Ti", "4c", 0.25, 0.25, 0.25], ["S", "8h", 0, 0.0337, 0.2535], ["S", "8i", 0.2477, 0.25, 0.0142]]}}, "notes_on_the_results": {"notes": ["Through its 4 S, Li shares corners with 6 Np and 6 Ti. Through its 6 S, Np shares edges with 2 Np and 4 Ti, and corners with 6 Li. Through its 6 S, Ti shares edges with 4 Np and 2 Ti, and corners with 6 Li.", "It has no gap, as the valence and conduction bands overlap, by at least 0.29 eV. r²SCAN puts the filled 5f levels of neptunium too high and the empty ones too low, which can close a gap, and then makes its magnetic order unreliable.", "With spin–orbit coupling it has no gap, as the valence and conduction bands, of both spins together, overlap by at least 0.23 eV. Without it there is none, as they overlap by at least 0.29 eV. The two overlaps come from different k-points, so a change in them needn't all be the coupling's."]}, "run_times": {"relaxation_and_ground_state": ["The learned potential PET-OMat, first guess at the structure, which DFT may not use (14 atoms): 12 s on 4 vCPUs (AMD EPYC).", "r²SCAN single point (14 atoms, 45 k-points, spin-polarised): 79 s on 4 vCPUs (Intel Xeon).", "r²SCAN single point, 15 runs (spin-polarised): from 26 s (14 atoms, 5×5×5 k-mesh, light settings) to 6.8 min (28 atoms, 144 k-points) on 16 vCPUs (Intel Xeon), summing to 22 min.", "r²SCAN relaxation (14 atoms, 144 k-points, spin-polarised, 7 steps): 3.7 min on 16 vCPUs (Intel Xeon).", "r²SCAN single point with band energies, 3 runs (14 atoms, 288 k-points, spin-polarised): from 57 s (bands at 32 k-points) to 1.7 min (bands at 131 k-points) on 16 vCPUs (Intel Xeon), summing to 3.8 min.", "r²SCAN single point with density of states (14 atoms, 4×4×4 k-mesh, 8×8×8 k-mesh for the density of states, spin-polarised): 37 s on 16 vCPUs (Intel Xeon).", "r²SCAN+SOC single point with density of states (14 atoms, 4×4×4 k-mesh, 8×8×8 k-mesh for the density of states): 4.5 min on 16 vCPUs (Intel Xeon).", "r²SCAN+SOC single point with band energies (14 atoms, 4×4×4 k-mesh, bands at 16 k-points): 2.4 min on 16 vCPUs (Intel Xeon).", "Together these used 10 vCPU-hours."]}}